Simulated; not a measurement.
{"formula": "KTl2RuCl6", "space_group": "Pmmn", "property": "magnetic ground state among collinear orders", "method": {"name": "r²SCAN+rVV10", "program": "dft", "known_error": "On insulators without a U in our tests, it told rightly whether a magnet has a net moment or is an antiferromagnet in 124 of 135, missed measured ordered moments by 0.4 μB on average, and gave an order to 9 of 22 that really have none. Its competing phases and elements may have used any of our builds. Put on one zero, their energies agreed within 0.13 meV per atom in nine of ten, but about one magnetic run in fifty ended in another state."}, "notes": ["The moments are spins alone, and a site's is that within a sphere whose radius is about 0.4 of its atom's shortest bond. That holds only a third to three quarters of a 4d or 5d ion's spin.", "The values with spin–orbit coupling rest on a further run, with no atom moved and the spins started along c. All the others leave it out.", "Without a U, the gap in r²SCAN+rVV10 of a compound with moments on an open d shell can be several times too narrow.", "The magnetic orders were compared without spin–orbit coupling, which is strong on Ru, and can change which is lowest."], "caution": "Some of these results are doubtful; see the notes after them.", "structure": {"origin_choice": 2, "cell": {"a": 6.938, "b": 10.356, "c": 8.203}, "sites": [["K", "2a", 0.25, 0.25, 0.1858], ["Tl", "4e", 0.25, 0.0435, 0.6832], ["Ru", "2b", 0.25, 0.75, 0.3041], ["Cl", "4e", 0.25, 0.523, 0.306], ["Cl", "4f", 0.5093, 0.25, 0.8981], ["Cl", "4f", 0.509, 0.25, 0.49]], "relaxed_in": "r²SCAN+rVV10", "starting_structure": "a calculated one from the Alexandria database"}, "values": {"magnetic_order": "antiferromagnetic", "kind_of_order_is_decided_in_this_method": true, "net_moment_μB_per_formula_unit": 0.0, "site_moments_μB": {"Ru": [0.71, -0.71]}, "with_spin_orbit": {"sizes_of_spin_moments_μB": {"Ru": 0.71}}, "without_it_on_the_same_k_points": {"sizes_of_spin_moments_μB": {"Ru": 0.71}}, "list_of_orders": [{"order": "the ground state's order (spins opposed in all of the Ru–Ru pairs at 6.94 Å, half at 7.01 Å and half at 7.98 Å)", "energy_meV_per_magnetic_atom": -3.1}, {"order": "spins opposed in none of the Ru–Ru pairs at 6.94 Å, none at 7.01 Å and all at 7.98 Å", "energy_meV_per_magnetic_atom": -0.1}, {"order": "parallel spins", "energy_meV_per_magnetic_atom": 0}, {"order": "spins opposed in none of the Ru–Ru pairs at 6.94 Å, half at 7.01 Å and half at 7.98 Å", "energy_meV_per_magnetic_atom": 16.6}]}, "ground_state": {"method": "r²SCAN+rVV10", "program": "dft", "energy_above_hull_meV_per_atom": 52}, "notes_on_the_results": {"notes": ["By their coarse meshes of k-points, the list's energies can be several meV off.", "Spins are opposed in all of the Ru–Ru pairs at 6.94 Å and in half at 7.01 Å. The spins form alternating (101) layers, 5.3 Å apart. With its spins parallel, the net moment is 1.00 μB per formula unit, which counts the spin outside the spheres too.", "This is the lowest state found from seven collinear starts. The list's distances and energies, per Ru, are from rougher runs with fewer k-points, on the structure relaxed from parallel spins. With the full k-points, and relaxed only where that promised a gain, this state lies 3.1 meV per Ru below parallel spins. Relaxing this order promised next to no gain, so its structure is the one to which the parallel start relaxed. The list leaves out further states, from +38 up.", "The ground state's band edges weren't searched for again with spin–orbit coupling, so its gap with that may be too wide."]}}